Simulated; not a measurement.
{"reaction": "[MoO(OH)₃(H₂O)] + C₅H₈O₂ ⇌ [MoO(C₅H₇O₂)(OH)₂(H₂O)] + H₂O", "what": "Exchange of hydroxide, oxide or water for C₅H₈O₂, to give Mo(V) with 1 × acetylacetonate, at a net charge of 0", "ligand": {"name": "acetylacetonate", "as_a_neutral_molecule": "C₅H₈O₂", "SMILES_without_its_movable_protons,_and_with_its_donors_numbered": "CC(=[O:1])[CH-:3]C(C)=[O:2]"}, "about": "An equilibrium in water at 25 °C and infinite dilution, of the sort that decides what wet etches, cleans and polishes dissolve and keep in solution. A complex here has one central atom, and is given in its lowest form found, with whatever number of bound waters that has. Ions and ligands are crossed to fill series, so many of these species would really precipitate, polymerise or react further, or form too slowly to be seen, and none of that is considered.", "series": ["Exchange of hydroxide, oxide or water for C₅H₈O₂, to give M(V) with 1 × acetylacetonate, at a net charge of 0", "Exchange of hydroxide, oxide or water for L, with a charge of 0, to give Mo(V) with 1 × L, at a net charge of 0", "Exchange of hydroxide, oxide or water for C₅H₈O₂, to give Mo(V) with n × acetylacetonate, at a net charge of 0", "Exchange of hydroxide, oxide or water for C₅H₈O₂, to give Mo(V) with 1 × acetylacetonate, at a net charge of q"], "method": {"solvent": "There are two models of the water, both inside a continuum. The fuller one gives each solute 12 explicit outer waters, beyond any that are bound to its centre. The other has no outer waters. The continuum has no hydrogen bonds, and hydrates small or highly charged ions too weakly, so without outer waters a reaction that neutralises charge is often too favourable by many powers of ten.", "structures": "The learned potential OrbMol-v2, with a cheap continuum and corrections from DFT, searched the number of bound waters, the donors, the protons' places, the shape and the conformation. The lowest forms were then relaxed in B3LYP-D4 by PySCF, in C-PCM water with SMD's radii, with def2-SVP on H to F, def2-TZVP on heavier atoms (less the main groups' f functions), and diffuse functions on N, chalcogens and halogens. They were ranked by their free energy in ωB97M-V, the main method, less 8 kJ/mol for each bound water, which is our estimate of its gain from outer waters. The lowest was given outer waters, as were any close second and any likely form with one or two more bound waters, which may last only among outer ones. The lowest of those was then taken, by that method and the potential's vibrations, or by DFT's own where those were in doubt. It's used in every method. The model with no outer waters uses the form from which that cluster was begun, which needn't be its own lowest. Except under its clusters, a species is described below as it is with no outer waters.", "outer_waters": "The learned potential searched about 250 arrangements of the outer waters on that form, and B3LYP-D4 relaxed the whole of the likeliest cluster in which the solute keeps its protons and ligands. Its vibrations are from one-sided differences of DFT's forces, less the potential's estimate of their anharmonic error. A solute X has the chemical potential of X(H₂O)₁₂, less that of (H₂O)₁₂ at a twelfth of the liquid's concentration. One minimum so stands for the liquid's many arrangements. Bound waters may come off as it relaxes, which leaves more than 12 outer ones, and those further ones are subtracted at water's own chemical potential. The solute's conformation isn't searched again among the waters, so it may keep an inner hydrogen bond that they would really open. A free ligand, or an ion with only water's ligands, usually has the mean of two or three independent searches. Any CCSD(T) value with outer waters is ωB97M-V's, plus what CCSD(T) changes in the reaction without them, in which each proton is for this counted as H₃O⁺ less H₂O. There is none if a species has another form among the waters.", "free_energies": "All methods share the terms for nuclear motion: a rigid rotor with B3LYP-D4's unscaled harmonic vibrations, from differences of its forces, with Grimme's free-rotor entropy for modes under about 100 cm⁻¹. Small imaginary wavenumbers, which waters' nearly free turns often give, count as real. The terms include the spin's multiplicity and the symmetry number, which for a complex and its clusters is that of its donors on the nearest ideal polyhedron, halved if it's chiral and its ligand isn't. A linear complex has the whole molecule's, if that is larger. Other forms, conformers and orbital degeneracy aren't counted. Solutes are at 1 mol/L, and water is the pure liquid.", "stand_ins": "So it searched again, with a closed-shell element standing in for the centre, for the outer waters of [MoO(OH)₃(H₂O)], and for the outer waters of [MoO(C₅H₇O₂)(OH)₂(H₂O)]. DFT relaxed both results with the real element, and the second was taken if it was clearly lower or a new form.", "open_forms": "Where one of the free ligand's lowest forms was closed by a hydrogen bond from an acidic OH, its open conformers were searched too, and the lowest was also given outer waters, unless it lay far higher.", "energies": "Final energies are single points by PySCF, in the def2-TZVPD basis with density fitting, in SMD's continuum of water at 25 °C, with SMD18's radii for Br and I and at least 2 Å for each metal. Elements past Kr have def2's scalar-relativistic core potentials, and there is no other relativity, no spin–orbit coupling and no counterpoise correction. The second continuum is C-PCM, with 1.2 times the van der Waals radii (1.32 Å for H, and at least 2.4 Å for metals) and no surface tensions. The values in a vacuum are on the same structures. There most ions with two or more negative charges don't bind their last electrons, which only the basis holds in. Open shells are unrestricted. Several fillings of the centre's open shell were tried where its levels lie close.", "water": "With outer waters, a water molecule's chemical potential is the step from (H₂O)₁₂ to (H₂O)₁₃, by the means of about 16 searches of each. Without them, it's that of one molecule in the continuum, at 55.34 mol/L.", "properties": "Charges, spins and Wiberg's bond orders are of ωB97M-V's orbitals in SMD, in intrinsic atomic orbitals that are built on the free atoms' Hartree–Fock orbitals. The frontier levels are that calculation's too, where the lowest empty one is often a diffuse state, and the dipole is about the centre of mass.", "tests": "Of 464 species that were searched again with twice the starts, 13 came out over 14 kJ/mol lower with outer waters, which is 2.5 powers of ten in a constant, and 13 as much higher. The largest fall was 25 kJ/mol. Of 925 searches of outer waters on ions that had several, 1 ended over 25 kJ/mol above their middle one, or the lower of two. Such a stray is left out, but wouldn't be noticed in a complex with a ligand, which nearly always has only one. In 189 reactions with no outer waters, ωB97M-V/def2-QZVPPD was 2.9 kJ/mol from the main method on average (4.2% of their free energies' mean size). In 189 reactions with no outer waters, ωB97M-V by Psi4 was 0.9 kJ/mol from the main method on average (1.3% of their free energies' mean size).", "runs": "The runs below include those on rival forms, whose warnings needn't apply to the forms that are used."}, "results": [{"model": "with 12 outer waters", "equation": "[MoO(OH)₃(H₂O)] + C₅H₈O₂ ⇌ [MoO(C₅H₇O₂)(OH)₂(H₂O)] + H₂O", "known_error": "We found too few measured constants of this sort to check it. As a rough guide, this is the check of our binding constants. Against 553 binding constants that were measured, or follow from measured constants, ωB97M-V's values with 12 outer waters were 2.5 powers of ten off on average (50% of their mean size), with a mean error of +1.8.", "scatter": "Independent searches of one solute's outer waters scatter by about 6 kJ/mol, which here is a standard deviation of about 1.4 in the value.", "log₁₀ K of exchange": {"ωB97M-V": 4.1, "PBE0-D3(BJ)": 4.8, "r²SCAN-D4": 6.0}, "agreement": "The 3 methods agree in sign, and span 1.9, or 46% of ωB97M-V's value. They share the structures and the model of the water, whose errors aren't in that spread."}, {"model": "with no outer waters", "equation": "[MoO(OH)₃(H₂O)] + C₅H₈O₂ ⇌ [MoO(C₅H₇O₂)(OH)₂(H₂O)] + H₂O", "known_error": "We found too few measured constants of this sort to check it. As a rough guide, this is the check of our binding constants. Against 553 binding constants that were measured, or follow from measured constants, ωB97M-V's values with no outer waters were 9.3 powers of ten off on average (185% of their mean size), with a mean error of +9.3.", "log₁₀ K of exchange": {"ωB97M-V": 4.5, "PBE0-D3(BJ)": 5.7, "r²SCAN-D4": 7.1, "LC-ωPBE-D3(BJ)": 3.3}, "agreement": "The 4 methods agree in sign, and span 3.8, or 84% of ωB97M-V's value. They share the structures and the model of the water, whose errors aren't in that spread.", "in_another_continuum": {"ωB97M-V in C-PCM": 6.3}}], "free_energy's_parts_kJ_per_mol": {"ωB97M-V energy in a vacuum": -71.9, "ωB97M-V SMD solvation": 23.5, "B3LYP-D4 nuclear motion, with spin and symmetry": 22.6, "total with no outer waters": -25.8, "ωB97M-V change to the model with outer waters": 2.6, "total with 12 outer waters": -23.2}, "species": [{"species": "[MoO(OH)₃(H₂O)]", "spin": "doublet", "spins_tried": ["doublet"], "ωB97M-V_⟨S²⟩": 0.755, "coordination_number": 5, "shape": "distorted trigonal bipyramidal", "opposite_each_other": ["H₂O and OH"], "bonds_to_the_centre": [{"donor": "O", "B3LYP-D4_lengths_Å": [1.694], "ωB97M-V_bond_orders": [1.79]}, {"donor": "OH", "B3LYP-D4_lengths_Å": [1.934, 1.94, 1.941], "ωB97M-V_bond_orders": [0.76, 0.72, 0.72]}, {"donor": "H₂O", "B3LYP-D4_lengths_Å": [2.186], "ωB97M-V_bond_orders": [0.29]}], "ωB97M-V_charges_e": {"Mo": 1.84, "OH, on average": -0.47, "O": -0.63, "H₂O": 0.2}, "ωB97M-V_spin_on_the_centre": 0.99, "most_positive_proton": {"on": "O", "ωB97M-V_charge_e": 0.447, "B3LYP-D4_bond_length_Å": 0.973}, "ωB97M-V_levels_eV": {"highest filled": -9.042, "lowest empty": 0.038}, "ωB97M-V_dipole_D": 5.9, "ωB97M-V_SMD_solvation_energy_kJ_per_mol": -112.2, "B3LYP-D4_zero_point_energy_kJ_per_mol": 178.0, "symmetry_number": 1, "searched": {"relaxations by the learned potential": 264, "constitutions ranked by DFT": 15, "forms that DFT began to relax": 6}, "other_forms": [{"form": "[MoO(OH)₃(H₂O)₂]", "spin": "doublet", "shape": "octahedral", "donors": {"O": 1, "OH": 3, "H₂O": 2}, "free_energy_above_it_with_no_outer_waters_kJ_per_mol": {"ωB97M-V": 12.3, "PBE0-D3(BJ)": 17.5, "r²SCAN-D4": 11.6, "LC-ωPBE-D3(BJ)": 15.5}}], "forms_compared_with_outer_waters": {"about": "Each is from its own search, and as DFT left it. Their free energies are by ωB97M-V and the learned potential's vibrations, and are unsure by about 10 kJ/mol. ", "forms": [{"form": "[MoO(OH)₃(H₂O)]", "spin": "doublet", "shape": "trigonal bipyramidal", "donors": {"OH": 3, "O": 1, "H₂O": 1}, "free_energy_kJ_per_mol": 0}, {"form": "[MoO(OH)₃(H₂O)₂]", "spin": "doublet", "shape": "octahedral", "donors": {"O": 1, "OH": 3, "H₂O": 2}, "free_energy_kJ_per_mol": 7}]}, "its_clusters_with_outer_waters": [{"hydrogen_bonds_given_to_the_outer_waters": 5, "hydrogen_bonds_taken_from_them": 6, "ωB97M-V_charge_on_them_e": 0.0, "B3LYP-D4_bonds_to_the_centre_Å": {"O": [1.686], "OH": [1.956, 1.964, 1.967], "H₂O": [2.107]}, "ωB97M-V_chemical_potential_less_that_with_no_outer_waters_kJ_per_mol": -11.5}, {"hydrogen_bonds_given_to_the_outer_waters": 5, "hydrogen_bonds_taken_from_them": 5, "ωB97M-V_charge_on_them_e": 0.06, "B3LYP-D4_bonds_to_the_centre_Å": {"O": [1.688], "OH": [1.952, 1.966, 1.971], "H₂O": [2.087]}, "ωB97M-V_chemical_potential_less_that_with_no_outer_waters_kJ_per_mol": -6.6}]}, {"species": "C₅H₈O₂", "spin": "singlet", "the_ligands'_movable_protons_are_on": {"C": 1}, "ωB97M-V_most_negative_donor's_charge_e": -0.54, "ωB97M-V_levels_eV": {"highest filled": -9.901, "lowest empty": 1.082}, "ωB97M-V_dipole_D": 7.4, "ωB97M-V_SMD_solvation_energy_kJ_per_mol": -44.2, "B3LYP-D4_zero_point_energy_kJ_per_mol": 316.0, "symmetry_number": 1, "searched": {"relaxations by the learned potential": 352, "constitutions ranked by DFT": 4, "forms that DFT began to relax": 10}, "other_forms": [{"form": "C₅H₈O₂", "spin": "singlet", "the_ligands'_movable_protons_are_on": {"carbonyl O": 1}, "conformation": "closed by a hydrogen bond from an acidic OH to another of its oxygens", "free_energy_above_it_with_no_outer_waters_kJ_per_mol": {"ωB97M-V": 3.9, "PBE0-D3(BJ)": -8.3, "r²SCAN-D4": -13.5, "LC-ωPBE-D3(BJ)": 9.0}}], "forms_compared_with_outer_waters": {"about": "Each is from its own search, and as DFT left it. Their free energies are by ωB97M-V and the learned potential's vibrations, and are unsure by about 10 kJ/mol. ", "forms": [{"form": "C₅H₈O₂", "spin": "singlet", "the_ligands'_movable_protons_are_on": {"C": 1}, "free_energy_kJ_per_mol": 0}, {"form": "C₅H₈O₂", "spin": "singlet", "the_ligands'_movable_protons_are_on": {"carbonyl O": 1}, "conformation": "closed by a hydrogen bond from an acidic OH to another of its oxygens", "free_energy_kJ_per_mol": 12}]}, "its_clusters_with_outer_waters": [{"hydrogen_bonds_given_to_the_outer_waters": 0, "hydrogen_bonds_taken_from_them": 3, "ωB97M-V_charge_on_them_e": -0.15, "ωB97M-V_chemical_potential_less_that_with_no_outer_waters_kJ_per_mol": 18.3}, {"hydrogen_bonds_given_to_the_outer_waters": 0, "hydrogen_bonds_taken_from_them": 4, "ωB97M-V_charge_on_them_e": -0.21, "ωB97M-V_chemical_potential_less_that_with_no_outer_waters_kJ_per_mol": 12.7}, {"hydrogen_bonds_given_to_the_outer_waters": 0, "hydrogen_bonds_taken_from_them": 4, "ωB97M-V_charge_on_them_e": -0.19, "ωB97M-V_chemical_potential_less_that_with_no_outer_waters_kJ_per_mol": 14.8}]}, {"species": "[MoO(C₅H₇O₂)(OH)₂(H₂O)]", "spin": "doublet", "spins_tried": ["doublet"], "ωB97M-V_⟨S²⟩": 0.755, "coordination_number": 6, "shape": "distorted octahedral", "opposite_each_other": ["H₂O and O", "OH and carbonyl O of C₅H₇O₂", "OH and carbonyl O of C₅H₇O₂"], "bonds_to_the_centre": [{"donor": "carbonyl O of C₅H₇O₂", "B3LYP-D4_lengths_Å": [2.069, 2.07], "ωB97M-V_bond_orders": [0.43, 0.43]}, {"donor": "O", "B3LYP-D4_lengths_Å": [1.688], "ωB97M-V_bond_orders": [1.86]}, {"donor": "OH", "B3LYP-D4_lengths_Å": [1.944, 1.945], "ωB97M-V_bond_orders": [0.73, 0.73]}, {"donor": "H₂O", "B3LYP-D4_lengths_Å": [2.5], "ωB97M-V_bond_orders": [0.13]}], "ωB97M-V_charges_e": {"Mo": 1.79, "C₅H₇O₂": -0.37, "OH, on average": -0.47, "O": -0.58, "H₂O": 0.09}, "ωB97M-V_spin_on_the_centre": 0.98, "most_positive_proton": {"on": "O", "ωB97M-V_charge_e": 0.424, "B3LYP-D4_bond_length_Å": 0.97}, "ωB97M-V_levels_eV": {"highest filled": -8.867, "lowest empty": -0.088}, "ωB97M-V_dipole_D": 8.39, "ωB97M-V_SMD_solvation_energy_kJ_per_mol": -102.1, "B3LYP-D4_zero_point_energy_kJ_per_mol": 435.1, "symmetry_number": 1, "searched": {"relaxations by the learned potential": 220, "constitutions ranked by DFT": 25, "forms that DFT began to relax": 9}, "other_forms": [{"form": "[MoO(C₅H₇O₂)(OH)₂]", "spin": "doublet", "shape": "square pyramidal", "donors": {"carbonyl O of C₅H₇O₂": 2, "OH": 2, "O": 1}, "free_energy_above_it_with_no_outer_waters_kJ_per_mol": {"ωB97M-V": -2.9, "PBE0-D3(BJ)": -9.7, "r²SCAN-D4": -3.4, "LC-ωPBE-D3(BJ)": -6.5}}], "B3LYP-D4_harmonic_wavenumbers_cm⁻¹": "27 60 69 93 111 124 139 153 164 171 200 221 238 243 255 262 286 290 307 329 393 428 450 486 566 570 592 594 676 685 740 825 960 967 970 987 1026 1030 1037 1046 1214 1304 1345 1355 1364 1418 1420 1434 1435 1562 1574 1581 3037 3037 3112 3112 3166 3166 3231 3757 3759 3764 3835", "B3LYP-D4_atoms_Å": "Mo 0.000 0.000 0.000; C -2.463 3.053 1.968; C -2.166 1.869 1.099; O -0.933 1.493 1.088; C -3.191 1.243 0.374; C -3.026 0.131 -0.465; C -4.198 -0.454 -1.192; O -1.901 -0.463 -0.674; H -1.840 3.902 1.644; H -3.522 3.336 1.935; H -2.173 2.817 3.005; H -4.195 1.652 0.471; H -5.129 0.086 -0.982; H -3.995 -0.437 -2.276; H -4.308 -1.512 -0.902; O 1.420 0.120 1.323; O 0.543 0.916 -1.310; O 0.447 -1.838 -0.449; O -1.120 -1.161 1.910; H 2.052 -0.616 1.380; H 1.255 -2.217 -0.066; H -1.147 -2.121 1.771; H -0.617 -1.043 2.731", "forms_compared_with_outer_waters": {"about": "Each is from its own search, and as DFT left it. Their free energies are by ωB97M-V and the learned potential's vibrations, and are unsure by about 10 kJ/mol. ", "forms": [{"form": "[MoO(C₅H₇O₂)(OH)₂(H₂O)]", "spin": "doublet", "shape": "octahedral", "donors": {"carbonyl O of C₅H₇O₂": 2, "OH": 2, "O": 1, "H₂O": 1}, "free_energy_kJ_per_mol": 0}, {"form": "[MoO(C₅H₇O₂)(OH)₂]", "spin": "doublet", "shape": "square pyramidal", "donors": {"carbonyl O of C₅H₇O₂": 2, "OH": 2, "O": 1}, "free_energy_kJ_per_mol": 32}]}, "its_clusters_with_outer_waters": [{"hydrogen_bonds_given_to_the_outer_waters": 2, "hydrogen_bonds_taken_from_them": 4, "ωB97M-V_charge_on_them_e": -0.08, "B3LYP-D4_bonds_to_the_centre_Å": {"carbonyl O of C₅H₇O₂": [2.064, 2.067], "O": [1.697], "OH": [1.952, 1.956], "H₂O": [2.345]}, "ωB97M-V_chemical_potential_less_that_with_no_outer_waters_kJ_per_mol": -0.3}], "the_first_cluster's_B3LYP-D4_atoms_Å": "Mo 0.000 0.000 0.000; C -0.864 3.609 2.328; C -1.152 2.328 1.611; O -0.117 1.695 1.178; C -2.476 1.890 1.448; C -2.870 0.737 0.754; C -4.317 0.361 0.657; O -2.056 -0.067 0.162; H -0.311 4.280 1.651; H -1.778 4.105 2.674; H -0.203 3.402 3.183; H -3.261 2.502 1.888; H -4.970 1.098 1.140; H -4.594 0.251 -0.403; H -4.456 -0.624 1.133; O 1.882 -0.165 0.505; O 0.079 0.828 -1.479; O -0.117 -1.890 -0.471; O -0.314 -0.859 2.159; H 2.328 -1.021 0.408; H 0.681 -2.439 -0.401; H 0.307 -1.628 2.314; H -0.134 -0.237 2.908; O 2.395 -1.318 4.690; H 3.187 -0.860 4.322; H 1.679 -0.648 4.661; O 3.091 3.968 0.426; H 2.299 3.846 -0.145; H 2.771 4.468 1.212; O -2.524 -2.547 2.496; H -2.590 -2.875 1.569; H -1.845 -1.840 2.430; O 0.822 3.649 -1.212; H 0.101 4.010 -0.673; H 0.584 2.709 -1.328; O 1.318 -2.899 2.706; H 1.762 -2.442 3.461; H 0.651 -3.504 3.107; O 4.637 -0.071 3.588; H 4.307 0.608 2.956; H 5.154 0.424 4.241; O 0.347 0.614 4.344; H 0.923 1.415 4.254; H -0.319 0.834 5.012; O 3.365 1.624 1.818; H 2.796 0.966 1.339; H 3.355 2.440 1.257; O 2.307 5.155 2.834; H 1.420 5.544 2.786; H 2.185 4.308 3.324; O -2.414 -3.323 -0.170; H -1.564 -2.838 -0.327; H -2.195 -4.259 -0.286; O -0.835 -4.430 3.575; H -1.509 -3.782 3.244; H -0.974 -4.472 4.533; O 2.158 2.623 3.995; H 2.615 2.208 3.209; H 2.794 2.554 4.723"}], "run_times": ["a search by a learned potential (OrbMol-v2, with a cheap continuum), with single points by B3LYP-D4 in C-PCM water in PySCF, 3 runs (3 to 15 atoms): 18 to 187 s each on 8 vCPUs (AMD EPYC).", "relaxation of the likeliest forms by B3LYP-D4 in C-PCM water, in PySCF (14 atoms): 350 s on 8 vCPUs (AMD EPYC).", "a search by a learned potential (OrbMol-v2, with a cheap continuum), with single points and forces by B3LYP-D4 in C-PCM water in PySCF, 2 runs (14 to 15 atoms): 188 to 196 s each on 8 vCPUs (AMD EPYC).", "relaxation of the likeliest forms by B3LYP-D4 in C-PCM water, in PySCF, 3 runs (3 to 15 atoms): 17 to 230 s each on 4 vCPUs (AMD EPYC).", "vibrations by B3LYP-D4 in C-PCM water, in PySCF, 4 runs (3 to 15 atoms): 5 to 342 s each on 4 vCPUs (AMD EPYC).", "def2-TZVPD single points in PySCF, in four functionals in SMD water, and in ωB97M-V also in C-PCM and a vacuum, 15 runs (3 to 23 atoms): 11 to 1,109 s each on 4 vCPUs (AMD EPYC, Intel Xeon).", "vibrations by B3LYP-D4 in C-PCM water, in PySCF, 3 runs (14 to 23 atoms): 214 to 904 s each on 16 vCPUs (AMD EPYC).", "a search of outer waters by a learned potential (OrbMol-v2, with a cheap continuum), 12 runs (47 to 59 atoms): 547 to 1,445 s each on 32 vCPUs (AMD EPYC, Intel Xeon).", "relaxation with outer waters by B3LYP-D4 in C-PCM water, in PySCF, 16 runs (47 to 56 atoms): 490 to 2,044 s each on 16 vCPUs (AMD EPYC, Intel Xeon).", "a search of outer waters by a learned potential (OrbMol-v2, with a cheap continuum), with a closed-shell stand-in for the centre, 6 runs (47 to 59 atoms): 567 to 2,432 s each on 32 vCPUs (AMD EPYC, Intel Xeon).", "def2-TZVPD single points in PySCF, in three functionals in SMD water, 10 runs (47 to 51 atoms): 824 to 1,502 s each on 16 vCPUs (AMD EPYC, Intel Xeon).", "vibrations with outer waters by B3LYP-D4 in C-PCM water, in PySCF, 14 runs (47 to 59 atoms): 1,155 to 2,420 s each on 32 vCPUs (AMD EPYC, Intel Xeon).", "a search by a learned potential (OrbMol-v2, with a cheap continuum), with single points and forces by B3LYP-D4 in C-PCM water in PySCF (26 atoms): 1,606 s on 16 vCPUs (AMD EPYC).", "relaxation of the likeliest forms by B3LYP-D4 in C-PCM water, in PySCF (26 atoms): 1,018 s on 16 vCPUs (AMD EPYC).", "relaxation with outer waters by B3LYP-D4 in C-PCM water, in PySCF, 2 runs (59 atoms): 3,091 to 5,224 s each on 32 vCPUs (AMD EPYC).", "def2-TZVPD single points in PySCF, in three functionals in SMD water, 2 runs (56 to 59 atoms): 1,410 to 1,595 s each on 32 vCPUs (AMD EPYC)."]}